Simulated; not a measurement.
{"formula": "CaSiO3", "space_group": "C2/c", "property": "effective masses", "method": {"name": "r²SCAN without spin–orbit coupling or phonons, as the bare bands' conductivity masses, averaged over each edge's carriers at 300 K", "program": "The DFT code and BoltzTraP2 26.3.1", "known_error": "We have no test on bands as narrow as its holes', whose masses depend strongly on the functional, and whose real carriers often hop as small polarons, while in our tests the electrons' masses of 12 semiconductors were 8% off HSE06's."}, "notes": ["A carrier's mass is the harmonic mean over directions.", "The distance to the next band is the least at one k-point, among the states within 0.1 eV of the edge.", "The remaining notes are on the crystal's structure and ground state.", "A crystal with this formula and space group has been made, but this one began from another, predicted structure, and needn't have the same arrangement of atoms.", "The gap in r²SCAN is typically 20 to 30% too narrow, by our tests."], "caution": "The crystal's structure or ground state is in some doubt; see the notes after the results.", "values": {"electron_mass_mₑ": 0.48, "electron_masses_by_direction_mₑ": {"at 25° from [10−1]": 0.43, "along b": 0.48, "at 10° from [101]": 0.54}, "electron_density_of_states_mass_mₑ": 0.48, "effective_density_of_conduction_states_at_300_K_per_cm3": 8.2e+18, "conduction_bottom_at": "Γ", "distance_to_the_next_conduction_band_eV": 1.53, "hole_mass_mₑ": 3.4, "hole_masses_by_direction_mₑ": {"along [10−1]": 1.8, "along b": 4.5, "at 26° from the normal to the ab plane": 9.3}, "hole_density_of_states_mass_mₑ": 3.4, "effective_density_of_valence_states_at_300_K_per_cm3": 1.5e+20, "valence_top_at": "Γ", "distance_to_the_next_valence_band_eV": 0.12}, "structure": {"cell": {"a": 10.131, "b": 9.532, "c": 5.335, "beta": 104.09}, "sites": [["Ca", "4e", 0, 0.0974, 0.25], ["Ca", "4e", 0, 0.6941, 0.25], ["Si", "8f", 0.2118, 0.4098, 0.2503], ["O", "8f", 0.1254, 0.0996, 0.671], ["O", "8f", 0.1319, 0.2686, 0.1594], ["O", "8f", 0.1565, 0.4807, 0.4955]], "relaxed_in": "r²SCAN", "starting_structure": "a calculated one from the Alexandria database"}, "ground_state": {"method": "r²SCAN", "program": "dft", "energy_above_hull_meV_per_atom": 41, "magnetic_order": "none"}, "notes_on_the_results": {"notes": ["The remaining notes are on the crystal's structure and ground state.", "The crystal lies 41 meV per atom above another structure of this formula, a measured one (COD 9005777) in space group P-1."]}, "run_times": {"this_property": ["r²SCAN single point with band energies, 5 runs (20 atoms, 40 k-points): from 8 s (bands at 66 k-points) to 23 s (bands at 293 k-points) on 16 vCPUs (AMD EPYC), summing to 74 s.", "BoltzTraP2, band interpolation and Boltzmann transport (20 atoms, 5 bands, 532 irreducible k-points): 5 s on 4 vCPUs (AMD EPYC).", "Together these used 20 vCPU-minutes."]}}